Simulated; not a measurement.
{"material": "amorphous SiO₂/largely crystalline HfO₂ with an oxide layer of 75% Sn and 25% Tm", "family": "dipole layers between amorphous silica and largely crystalline hafnia", "design": {"dopant": "Sn", "codopant": "Tm", "share": 25}, "added_cations_1e14_per_cm2": {"Sn": 5.44, "Tm": 1.81}, "method": "Learned potentials made this structure. NEP89 quenched the two films, and PET-MAD relaxed them, and then, with every mass set to 25 u, melted the middle of the stack at 5000 K, held it at 3200 K for 4.5 ps, cooled it to 1400 K in 9 ps and then to 100 K, and relaxed it. r²SCAN in our DFT code at 500 eV (PAW, Γ point, dipole correction) then relaxed it for up to 12 steps, towards 0.12 eV/Å. Atoms tagged 0 stayed where the potentials put them, and those tagged 2 moved as one body. The undoped stacks' and crystalline oxides' values were calculated beforehand in our DFT code, with the same PAW files. A threshold shift is the vacuum step of a blank, which is the same stack with a layer of HfO₂, less this stack's. The learned potential is poor for open 4f shells, so it melted Lu in place of Tm, and only the DFT relaxation tells the two apart. There Tm is trivalent, with its 4f electrons held in the core, so their levels are left out of the gap.", "check_against_measurements": "This method missed its check: for six elements, differences between mean shifts were 0.32 V off, where 0.25 was allowed and predicting no change gives 0.44. That supports a large change's direction, and not its size. The other quantities are unchecked. No measured shift was compared for Sn. No measured shift was compared for Tm.", "limits": "There is no silicon channel, gate metal or fixed charge, and the layer was put at the interface by hand. The potentials have no explicit long-range electrostatics. PET-MAD's energies favour large dipoles more than r²SCAN's do, so it probably exaggerates differences between layers. The slab's free faces can set its gap. The melt's height is fixed by an assumed volume for each oxide, which the added thickness mostly repeats.", "note": "This is one small glass. Its step scatters from glass to glass by 0.6 to 1.2 V, depending on the layer, so only the mean of many is a prediction. A state's shares are as our DFT code divides it among the atoms, and another division would give other shares.", "caution": "Some of these results are doubtful; see the notes after them.", "zero_of_the_shifts": "The blank only adds HfO₂ to HfO₂, which should shift nothing, yet its vacuum step lies 0.26 ± 0.05 V from that of the stack with no layer, for an unknown cause. So the zero of these shifts is unsure by about that much, and those from the blank were mostly more negative than the measured ones. This layer's mean shift is negative from the blank and positive from the stack with no layer, so the calculation doesn't show which way it moves a threshold.", "threshold_shift_of_all_cells_V": {"mean": -0.07, "standard_error": 0.075, "cells": 117, "mean_from_the_stack_with_no_layer": 0.19}, "r2SCAN": {"vacuum_step_hafnia_less_silica_eV": -1.402, "slab_gap_eV": 3.27, "highest_filled_state_shares": {"O": 0.95, "Si": 0.0, "Hf": 0.04, "Sn": 0.0, "Tm": 0.0}, "lowest_empty_state_shares": {"O": 0.58, "Si": 0.03, "Hf": 0.06, "Sn": 0.32, "Tm": 0.01}, "threshold_shift_V": -0.242, "largest_force_left_eV_per_angstrom": 0.116, "dopants": {"Sn": {"effective_coordination_number": 4.7, "oxygen_bond_angstrom": 2.011, "share_of_its_oxygens_on_Si": 0.29, "share_of_its_oxygens_on_Hf": 0.58}, "Tm": {"effective_coordination_number": 5.55, "oxygen_bond_angstrom": 2.25, "share_of_its_oxygens_on_Si": 0.08, "share_of_its_oxygens_on_Hf": 0.83}}, "Si_O_Si_bridges": 44, "oxygens_on_one_Si": 8, "O_O_bonds": 0}, "structure_from_the_learned_potentials": {"cell_angstrom": [10.5, 10.5, 29.0], "elements": "O Si Si O O Si Si O O Si O O Si O O O O O Si O O O O O O O O O Si O O Si O O O Si Si O O O Si O O O Si O O Si O O Si Si Si O Si O O O O Si O O Si Si Si O Si Si O O O O O O Hf O Hf Hf O O O O Hf Hf O Hf O O O O O O Hf Hf O O Hf Hf O O Hf O O Hf Hf O O O O Hf Hf O O Hf O O Hf O O O O O Hf O O Hf O Hf O Hf O O O O Hf O O O Hf O O O O Hf Sn O O Sn O Tm O O O Tm O O Sn O O Sn Sn O Sn O O O O", "tags": "01110100000101101000111101010101000000001111011110100011100101011101100111221122212122111222121122112212222111121121112212121211122222121122112111111111111111111111111", "positions_angstrom": [[0.079, 10.281, 7.59], [9.028, 8.839, 13.683], [7.729, 5.22, 10.486], [1.218, 3.699, 9.731], [1.404, 2.57, 7.386], [6.901, 3.505, 8.991], [5.028, 10.358, 6.954], [2.867, 2.865, 5.276], [10.083, 4.404, 7.609], [9.795, 4.608, 5.998], [2.537, 8.238, 8.358], [8.361, 3.812, 9.765], [1.362, 2.436, 5.764], [8.318, 6.751, 10.437], [4.947, 0.234, 10.965], [9.0, 10.304, 5.431], [7.546, 4.805, 12.06], [5.268, 10.115, 8.533], [1.043, 3.939, 8.186], [8.203, 4.44, 5.647], [8.686, 9.306, 9.483], [8.505, 7.872, 14.918], [1.065, 2.192, 11.672], [0.559, 8.757, 10.235], [4.459, 1.349, 6.65], [0.054, 10.471, 11.994], [0.972, 0.906, 5.374], [4.013, 8.316, 10.212], [0.024, 10.211, 5.952], [2.528, 4.41, 11.832], [4.045, 9.175, 6.421], [4.998, 1.855, 10.863], [6.815, 3.069, 7.43], [0.403, 8.743, 5.431], [2.076, 5.134, 7.791], [9.358, 0.05, 8.642], [3.682, 5.298, 8.013], [0.218, 3.483, 5.237], [10.279, 6.094, 5.548], [7.656, 1.917, 5.311], [3.413, 6.834, 10.501], [2.274, 8.946, 12.31], [10.424, 8.216, 13.037], [3.49, 2.377, 10.536], [0.621, 7.326, 6.171], [3.971, 5.604, 9.594], [5.592, 2.458, 12.245], [5.143, 9.441, 10.008], [8.156, 8.801, 12.241], [2.228, 7.192, 5.96], [0.722, 9.035, 11.872], [4.264, 2.882, 6.122], [7.805, 0.562, 6.176], [8.265, 0.832, 7.721], [10.21, 1.378, 11.321], [6.031, 2.338, 9.7], [6.432, 5.034, 9.45], [6.435, 10.212, 6.172], [4.238, 3.925, 7.379], [3.142, 7.972, 13.277], [4.31, 6.599, 7.259], [1.804, 6.697, 10.181], [3.308, 7.849, 6.969], [2.122, 3.151, 10.954], [1.167, 7.758, 9.09], [9.904, 1.131, 9.74], [7.058, 3.302, 5.859], [7.988, 8.372, 10.667], [3.767, 6.788, 12.129], [5.545, 3.432, 5.242], [0.199, 7.421, 7.756], [8.972, 2.029, 12.108], [9.631, 7.11, 20.172], [2.28, 6.841, 14.09], [4.179, 3.706, 22.237], [0.297, 3.709, 23.711], [7.981, 0.12, 17.943], [6.126, 5.694, 19.728], [5.594, 5.461, 21.754], [3.064, 5.456, 21.949], [2.738, 0.204, 23.759], [1.372, 7.472, 19.074], [6.842, 1.955, 23.337], [3.133, 6.919, 18.424], [8.316, 5.456, 21.949], [6.843, 8.954, 23.337], [6.667, 0.349, 16.323], [6.832, 0.226, 19.628], [7.218, 3.998, 19.625], [7.988, 7.204, 23.761], [5.548, 3.709, 23.709], [5.591, 1.959, 21.752], [1.036, 4.696, 16.282], [1.594, 8.953, 23.339], [9.894, 3.751, 19.583], [3.217, 0.363, 16.603], [1.593, 5.455, 23.34], [4.18, 7.206, 22.238], [4.796, 5.516, 18.148], [4.585, 1.647, 14.835], [1.593, 1.955, 23.337], [0.297, 0.208, 23.71], [4.358, 7.172, 20.099], [9.43, 3.706, 22.237], [9.429, 7.207, 22.237], [0.296, 7.21, 23.713], [0.342, 1.96, 21.754], [2.275, 5.061, 19.236], [9.48, 0.185, 19.997], [6.188, 2.215, 19.696], [0.356, 5.601, 19.597], [3.066, 8.955, 21.949], [2.046, 3.934, 14.648], [3.459, 3.576, 18.451], [7.988, 0.204, 23.76], [4.942, 1.915, 18.156], [7.823, 7.587, 16.798], [1.735, 3.111, 17.158], [2.738, 7.202, 23.762], [3.065, 1.957, 21.948], [4.032, 8.798, 18.047], [8.315, 8.956, 21.949], [10.408, 8.897, 19.502], [2.739, 3.705, 23.763], [7.646, 5.965, 17.942], [9.429, 0.206, 22.236], [1.323, 10.202, 18.957], [8.451, 4.122, 17.757], [7.556, 2.198, 17.998], [4.178, 0.206, 22.236], [5.546, 0.21, 23.71], [0.344, 5.46, 21.755], [8.315, 1.957, 21.947], [5.546, 7.209, 23.712], [5.68, 8.922, 19.619], [0.343, 8.959, 21.753], [4.653, 3.688, 20.118], [6.65, 8.928, 17.76], [6.844, 5.455, 23.339], [5.594, 8.959, 21.754], [4.194, 3.56, 16.486], [6.915, 7.429, 20.016], [7.989, 3.705, 23.762], [5.98, 2.236, 16.14], [3.129, 5.153, 13.485], [9.703, 3.556, 16.085], [4.317, 0.007, 20.142], [9.631, 1.539, 15.275], [2.452, 2.036, 19.272], [4.958, 9.398, 16.012], [10.227, 5.507, 17.641], [6.436, 8.573, 10.358], [6.781, 4.143, 16.403], [0.313, 1.727, 19.209], [9.712, 1.018, 17.24], [4.172, 8.752, 14.184], [3.164, 0.264, 18.571], [1.029, 1.358, 14.773], [9.084, 10.311, 14.377], [2.727, 2.053, 15.471], [5.174, 5.377, 16.116], [5.888, 7.242, 16.071], [7.406, 2.959, 12.765], [9.166, 8.823, 17.874], [7.662, 2.308, 14.626], [2.63, 5.966, 16.7], [4.937, 5.024, 14.194]]}, "structure_after_r2SCAN": {"cell_angstrom": [10.5, 10.5, 29.0], "elements": "O Si Si O O Si Si O O Si O O Si O O O O O Si O O O O O O O O O Si O O Si O O O Si Si O O O Si O O O Si O O Si O O Si Si Si O Si O O O O Si O O Si Si Si O Si Si O O O O O O Hf O Hf Hf O O O O Hf Hf O Hf O O O O O O Hf Hf O O Hf Hf O O Hf O O Hf Hf O O O O Hf Hf O O Hf O O Hf O O O O O Hf O O Hf O Hf O Hf O O O O Hf O O O Hf O O O O Hf Sn O O Sn O Tm O O O Tm O O Sn O O Sn Sn O Sn O O O O", "tags": "01110100000101101000111101010101000000001111011110100011100101011101100111221122212122111222121122112212222111121121112212121211122222121122112111111111111111111111111", "positions_angstrom": [[0.079, 10.281, 7.59], [8.846, 8.564, 13.513], [7.78, 5.134, 10.451], [1.252, 3.56, 9.704], [1.404, 2.57, 7.386], [6.966, 3.409, 8.995], [5.028, 10.358, 6.954], [2.867, 2.865, 5.276], [10.083, 4.404, 7.609], [9.795, 4.608, 5.998], [2.537, 8.238, 8.358], [8.439, 3.762, 9.712], [1.362, 2.436, 5.764], [8.377, 6.648, 10.301], [5.17, 0.082, 10.998], [9.0, 10.304, 5.431], [7.66, 4.743, 12.035], [5.268, 10.115, 8.533], [1.043, 3.939, 8.186], [8.203, 4.44, 5.647], [8.657, 9.27, 9.405], [8.319, 7.516, 14.659], [1.286, 1.871, 11.532], [0.505, 8.728, 10.171], [4.459, 1.349, 6.65], [-0.096, 10.34, 12.001], [0.972, 0.906, 5.374], [3.972, 8.312, 10.253], [0.024, 10.211, 5.952], [2.786, 4.126, 11.609], [4.045, 9.175, 6.421], [5.119, 1.694, 10.779], [6.815, 3.069, 7.43], [0.403, 8.743, 5.431], [2.076, 5.134, 7.791], [9.358, 0.05, 8.642], [3.682, 5.298, 8.013], [0.218, 3.483, 5.237], [10.279, 6.094, 5.548], [7.656, 1.917, 5.311], [3.389, 6.808, 10.453], [2.11, 8.783, 12.296], [10.244, 7.98, 12.846], [3.616, 2.106, 10.291], [0.621, 7.326, 6.171], [3.998, 5.606, 9.57], [5.633, 2.411, 12.139], [5.177, 9.338, 9.96], [7.992, 8.658, 12.075], [2.228, 7.192, 5.96], [0.583, 8.912, 11.814], [4.264, 2.882, 6.122], [7.805, 0.562, 6.176], [8.265, 0.832, 7.721], [10.291, 1.286, 11.333], [6.222, 2.147, 9.672], [6.419, 4.882, 9.526], [6.435, 10.212, 6.172], [4.238, 3.925, 7.379], [2.914, 7.7, 13.182], [4.31, 6.599, 7.259], [1.781, 6.66, 10.133], [3.308, 7.849, 6.969], [2.266, 2.89, 10.777], [1.16, 7.742, 9.063], [9.862, 1.096, 9.776], [7.058, 3.302, 5.859], [7.948, 8.246, 10.494], [3.669, 6.644, 12.061], [5.545, 3.432, 5.242], [0.199, 7.421, 7.756], [9.22, 2.127, 12.213], [9.449, 6.75, 19.834], [2.014, 6.505, 13.857], [3.952, 3.339, 21.895], [0.07, 3.341, 23.37], [7.845, -0.209, 17.686], [5.938, 5.338, 19.419], [5.367, 5.094, 21.412], [2.838, 5.088, 21.607], [2.512, -0.163, 23.418], [1.172, 7.119, 18.689], [6.615, 1.588, 22.996], [2.953, 6.581, 18.083], [8.089, 5.089, 21.608], [6.616, 8.587, 22.996], [6.562, 0.029, 16.044], [6.626, -0.11, 19.326], [7.022, 3.635, 19.325], [7.761, 6.837, 23.419], [5.321, 3.342, 23.368], [5.364, 1.591, 21.41], [0.846, 4.362, 15.906], [1.367, 8.586, 22.997], [9.695, 3.414, 19.269], [2.976, 0.013, 16.316], [1.366, 5.087, 22.998], [3.953, 6.839, 21.897], [4.624, 5.165, 17.83], [4.456, 1.178, 14.596], [1.366, 1.588, 22.996], [0.07, -0.159, 23.369], [4.155, 6.808, 19.766], [9.203, 3.338, 21.896], [9.202, 6.84, 21.896], [0.07, 6.843, 23.372], [0.116, 1.592, 21.412], [2.115, 4.73, 18.928], [9.258, -0.18, 19.654], [5.971, 1.863, 19.369], [0.197, 5.258, 19.262], [2.839, 8.588, 21.608], [1.907, 3.59, 14.301], [3.279, 3.262, 18.078], [7.762, -0.163, 23.418], [4.75, 1.574, 17.806], [7.663, 7.242, 16.551], [1.581, 2.802, 16.801], [2.511, 6.835, 23.42], [2.838, 1.59, 21.606], [3.856, 8.469, 17.751], [8.088, 8.589, 21.608], [10.236, 8.534, 19.188], [2.512, 3.338, 23.421], [7.488, 5.609, 17.683], [9.202, -0.161, 21.894], [1.153, 9.865, 18.739], [8.297, 3.777, 17.49], [7.37, 1.857, 17.694], [3.951, -0.161, 21.895], [5.32, -0.157, 23.368], [0.117, 5.093, 21.413], [8.088, 1.59, 21.606], [5.32, 6.842, 23.371], [5.488, 8.58, 19.305], [0.116, 8.592, 21.412], [4.444, 3.331, 19.776], [6.506, 8.61, 17.489], [6.617, 5.087, 22.997], [5.367, 8.592, 21.413], [4.067, 3.233, 16.115], [6.707, 7.08, 19.709], [7.762, 3.337, 23.42], [5.869, 1.894, 15.831], [3.05, 4.892, 13.314], [9.547, 3.227, 15.738], [4.12, -0.324, 19.817], [9.518, 1.239, 15.028], [2.267, 1.725, 18.929], [4.82, 9.152, 15.801], [10.057, 5.138, 17.321], [6.409, 8.326, 10.08], [6.665, 3.813, 16.104], [0.135, 1.387, 18.953], [9.581, 0.747, 17.005], [3.961, 8.397, 14.112], [2.96, -0.056, 18.266], [0.895, 1.023, 14.486], [8.916, 9.983, 14.286], [2.601, 1.708, 15.162], [5.1, 5.056, 15.842], [5.747, 6.928, 15.841], [7.46, 2.883, 12.655], [9.022, 8.495, 17.552], [7.531, 1.975, 14.399], [2.451, 5.581, 16.395], [4.88, 4.788, 13.923]]}, "notes_on_the_results": {"known_limit": "Where our DFT code holds a lanthanide's 4f shell in the core, it uses pslibrary's PAW files with an added f projector. That projector was set by agreement with VASP, so a repeat in VASP isn't wholly independent. "}, "run_times": ["melt and quench of 2 cells with the learned potential PET-MAD, 64 runs (167 atoms): 2,134 to 5,450 s each on 4 vCPUs (AMD EPYC, Intel Xeon).", "r²SCAN relaxation in our DFT code, 127 runs (167 atoms): 148 to 1,973 s each on 16 vCPUs (AMD EPYC, Intel Xeon).", "HSE06 single point in our DFT code, 4 runs (167 atoms): 492 to 807 s each on 16 vCPUs (AMD EPYC)."]}